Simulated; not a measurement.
{"material": "amorphous SiO₂/largely crystalline HfO₂ with an oxide layer of 75% Tb and 25% Sc", "family": "dipole layers between amorphous silica and largely crystalline hafnia", "design": {"dopant": "Sc", "codopant": "Tb", "share": 75}, "added_cations_1e14_per_cm2": {"Sc": 1.81, "Tb": 5.44}, "method": "Learned potentials made this structure. NEP89 quenched the two films, and PET-MAD relaxed them, and then, with every mass set to 25 u, melted the middle of the stack at 5000 K, held it at 3200 K for 4.5 ps, cooled it to 1400 K in 9 ps and then to 100 K, and relaxed it. r²SCAN in our DFT code at 500 eV (PAW, Γ point, dipole correction) then relaxed it for up to 12 steps, towards 0.12 eV/Å. Atoms tagged 0 stayed where the potentials put them, and those tagged 2 moved as one body. The undoped stacks' and crystalline oxides' values were calculated beforehand in our DFT code, with the same PAW files. A threshold shift is the vacuum step of a blank, which is the same stack with a layer of HfO₂, less this stack's. The learned potential is poor for open 4f shells, so it melted Y in place of Tb, and only the DFT relaxation tells the two apart. There Tb is trivalent, with its 4f electrons held in the core, so their levels are left out of the gap.", "check_against_measurements": "This method missed its check: for six elements, differences between mean shifts were 0.32 V off, where 0.25 was allowed and predicting no change gives 0.44. That supports a large change's direction, and not its size. The other quantities are unchecked. Measured with Sc alone, in other stacks: −0.05 V for a whole film of its oxide, with fixed charge taken out (Adachi et al., ECS Transactions 11(4), 157, 2007). No measured shift was compared for Tb.", "limits": "There is no silicon channel, gate metal or fixed charge, and the layer was put at the interface by hand. The potentials have no explicit long-range electrostatics. PET-MAD's energies favour large dipoles more than r²SCAN's do, so it probably exaggerates differences between layers. The slab's free faces can set its gap. The melt's height is fixed by an assumed volume for each oxide, which the added thickness mostly repeats.", "note": "This is one small glass. Its step scatters from glass to glass by 0.6 to 1.2 V, depending on the layer, so only the mean of many is a prediction. A state's shares are as our DFT code divides it among the atoms, and another division would give other shares.", "caution": "Some of these results are doubtful; see the notes after them.", "zero_of_the_shifts": "The blank only adds HfO₂ to HfO₂, which should shift nothing, yet its vacuum step lies 0.26 ± 0.05 V from that of the stack with no layer, for an unknown cause. So the zero of these shifts is unsure by about that much, and those from the blank were mostly more negative than the measured ones. This layer's mean shift is negative from the blank and positive from the stack with no layer, so the calculation doesn't show which way it moves a threshold.", "threshold_shift_of_all_cells_V": {"mean": -0.254, "standard_error": 0.078, "cells": 127, "mean_from_the_stack_with_no_layer": 0.014}, "r2SCAN": {"vacuum_step_hafnia_less_silica_eV": -0.154, "slab_gap_eV": 3.569, "highest_filled_state_shares": {"O": 0.96, "Si": 0.0, "Hf": 0.04, "Tb": 0.0, "Sc": 0.0}, "lowest_empty_state_shares": {"O": 0.54, "Si": 0.04, "Hf": 0.08, "Tb": 0.27, "Sc": 0.08}, "threshold_shift_V": -1.417, "largest_force_left_eV_per_angstrom": 0.107, "dopants": {"Sc": {"effective_coordination_number": 5.02, "oxygen_bond_angstrom": 2.095, "share_of_its_oxygens_on_Si": 0.45, "share_of_its_oxygens_on_Hf": 0.45}, "Tb": {"effective_coordination_number": 4.79, "oxygen_bond_angstrom": 2.268, "share_of_its_oxygens_on_Si": 0.46, "share_of_its_oxygens_on_Hf": 0.46}}, "Si_O_Si_bridges": 41, "oxygens_on_one_Si": 15, "O_O_bonds": 0}, "structure_from_the_learned_potentials": {"cell_angstrom": [10.5, 10.5, 29.0], "elements": "O Si Si O O Si Si O O Si O O O O O O Si Si O O O O O Si O O O O O Si O O Si Si Si O O O O O Si O Si O O Si O Si O O O O O O Si Si Si O Si O Si O O O O O Si Si Si O O O O O O O Hf O O Hf Hf O Hf O Hf O O Hf O O O Hf O O Hf O Hf O O Hf O O O O Hf O O O Hf Hf O O O Hf O Hf O Hf O O O Hf O Hf O Hf O O O Hf O O Hf O O Hf O Hf O O O Hf O O O O Tb O O O O Sc Tb Tb Sc O O O O Tb Tb Tb O O", "tags": "01110110100100100000110011110000010110001101001101000110001101001101100012212112121121211212222111121122221221122221211121122112121112212211212211111111111111111111", "positions_angstrom": [[3.617, 1.126, 7.363], [9.678, 2.305, 11.681], [8.116, 0.358, 12.964], [7.225, 0.508, 9.542], [2.63, 7.328, 5.536], [2.295, 2.228, 14.152], [2.332, 2.633, 11.329], [6.095, 4.151, 5.774], [7.427, 0.266, 14.445], [1.507, 3.139, 6.159], [9.418, 0.23, 5.99], [1.899, 8.315, 9.907], [2.141, 4.634, 5.92], [0.182, 6.115, 5.982], [6.024, 2.726, 10.157], [10.441, 2.784, 5.827], [6.279, 2.517, 5.964], [1.749, 6.162, 6.312], [7.219, 9.412, 6.842], [8.988, 1.961, 7.913], [3.624, 2.352, 15.082], [9.459, 1.315, 12.951], [2.459, 2.173, 5.262], [8.832, 9.543, 6.943], [1.428, 3.624, 14.022], [4.817, 8.183, 11.103], [2.424, 6.612, 11.896], [2.819, 9.35, 12.126], [9.32, 8.074, 6.547], [2.61, 7.685, 8.632], [4.846, 8.746, 6.303], [6.202, 2.205, 7.563], [6.778, 5.261, 6.764], [7.668, 4.563, 15.756], [9.443, 6.507, 6.918], [9.509, 1.378, 10.365], [4.922, 0.314, 10.997], [1.699, 2.822, 7.754], [9.465, 6.393, 8.55], [7.808, 2.2, 5.512], [1.903, 8.158, 11.508], [5.091, 7.586, 15.858], [3.26, 8.761, 6.08], [2.798, 4.193, 11.475], [5.09, 1.649, 5.247], [9.194, 1.832, 6.288], [2.735, 1.892, 9.951], [4.442, 9.511, 11.894], [9.324, 9.931, 8.442], [6.924, 6.71, 10.389], [3.969, 6.852, 8.946], [2.619, 8.9, 7.558], [6.53, 4.688, 8.264], [0.343, 8.149, 11.842], [6.264, 1.167, 10.683], [3.077, 2.262, 8.39], [6.088, 8.315, 7.209], [6.265, 6.781, 6.719], [3.676, 5.504, 11.987], [0.712, 2.864, 11.466], [3.602, 1.123, 5.732], [2.8, 1.818, 12.632], [8.343, 5.433, 6.419], [1.749, 6.509, 7.92], [8.405, 9.388, 12.367], [9.082, 5.293, 16.116], [5.746, 3.326, 8.641], [8.742, 0.861, 9.07], [5.346, 7.168, 9.938], [5.972, 8.356, 8.842], [3.092, 10.142, 5.23], [4.138, 3.494, 8.49], [8.613, 4.038, 18.981], [0.205, 7.918, 21.747], [0.254, 9.669, 23.702], [2.686, 7.441, 18.363], [1.62, 9.667, 22.227], [7.805, 0.939, 18.42], [6.893, 5.052, 14.37], [6.868, 2.661, 22.245], [0.843, 7.952, 19.538], [5.457, 0.916, 21.757], [6.035, 0.901, 19.51], [4.219, 0.27, 18.851], [9.46, 4.412, 23.337], [4.6, 4.892, 18.888], [8.312, 9.665, 23.767], [0.82, 10.226, 16.072], [0.112, 8.744, 14.991], [7.98, 4.41, 21.959], [6.492, 2.721, 20.12], [6.868, 6.162, 22.245], [3.055, 9.666, 23.761], [8.314, 6.165, 23.767], [1.619, 2.666, 22.224], [6.514, 4.927, 16.891], [7.982, 7.868, 19.688], [7.927, 7.909, 14.792], [7.978, 8.571, 17.836], [6.872, 9.663, 22.241], [2.908, 2.39, 17.955], [1.751, 9.704, 20.059], [5.498, 2.661, 23.718], [5.453, 4.41, 21.759], [1.618, 6.168, 22.227], [2.734, 7.918, 21.943], [0.63, 0.831, 18.07], [7.983, 7.913, 21.954], [9.458, 7.914, 23.337], [6.561, 4.427, 19.007], [6.952, 6.159, 20.002], [5.454, 7.906, 21.758], [8.313, 2.66, 23.77], [9.46, 0.914, 23.336], [5.499, 6.159, 23.718], [6.242, 8.968, 14.882], [0.203, 4.416, 21.746], [10.354, 4.584, 19.6], [5.747, 10.264, 16.38], [9.264, 0.207, 16.402], [0.256, 2.667, 23.703], [4.072, 1.412, 16.791], [1.521, 6.026, 20.085], [4.201, 4.415, 23.339], [5.498, 9.663, 23.708], [2.828, 5.425, 18.397], [0.949, 4.641, 17.916], [2.737, 0.915, 21.941], [8.966, 6.392, 12.017], [4.202, 7.914, 23.339], [9.654, 6.631, 19.201], [5.826, 2.094, 17.506], [2.105, 1.179, 19.346], [2.733, 4.419, 21.943], [0.254, 6.165, 23.704], [9.433, 10.328, 18.437], [0.208, 0.921, 21.745], [4.203, 0.914, 23.338], [9.55, 9.139, 19.986], [1.305, 2.809, 20.109], [7.985, 0.913, 21.95], [7.442, 1.193, 16.381], [3.056, 2.666, 23.754], [3.056, 6.168, 23.758], [8.909, 3.718, 11.86], [0.279, 8.736, 17.67], [9.279, 7.499, 16.492], [7.085, 1.276, 12.061], [0.202, 6.179, 14.169], [6.76, 9.579, 20.09], [4.925, 5.665, 10.975], [9.574, 7.954, 13.441], [0.907, 4.83, 15.722], [0.357, 5.14, 12.376], [4.876, 5.618, 15.403], [1.313, 1.129, 14.794], [2.861, 10.142, 16.598], [3.07, 5.383, 16.354], [5.17, 9.46, 13.324], [7.14, 5.182, 12.072], [8.847, 7.662, 10.184], [4.173, 8.789, 17.623], [7.927, 2.956, 15.702], [4.251, 5.436, 13.48]]}, "structure_after_r2SCAN": {"cell_angstrom": [10.5, 10.5, 29.0], "elements": "O Si Si O O Si Si O O Si O O O O O O Si Si O O O O O Si O O O O O Si O O Si Si Si O O O O O Si O Si O O Si O Si O O O O O O Si Si Si O Si O Si O O O O O Si Si Si O O O O O O O Hf O O Hf Hf O Hf O Hf O O Hf O O O Hf O O Hf O Hf O O Hf O O O O Hf O O O Hf Hf O O O Hf O Hf O Hf O O O Hf O Hf O Hf O O O Hf O O Hf O O Hf O Hf O O O Hf O O O O Tb O O O O Sc Tb Tb Sc O O O O Tb Tb Tb O O", "tags": "01110110100100100000110011110000010110001101001101000110001101001101100012212112121121211212222111121122221221122221211121122112121112212211212211111111111111111111", "positions_angstrom": [[3.617, 1.126, 7.363], [9.71, 2.307, 11.64], [8.143, 0.352, 12.89], [7.221, 0.509, 9.518], [2.63, 7.328, 5.536], [2.329, 2.335, 14.048], [2.347, 2.647, 11.273], [6.095, 4.151, 5.774], [7.456, 0.242, 14.362], [1.507, 3.139, 6.159], [9.418, 0.23, 5.99], [1.918, 8.356, 9.887], [2.141, 4.634, 5.92], [0.182, 6.115, 5.982], [6.026, 2.726, 10.149], [10.441, 2.784, 5.827], [6.279, 2.517, 5.964], [1.749, 6.162, 6.312], [7.219, 9.412, 6.842], [8.988, 1.961, 7.913], [3.654, 2.496, 14.966], [9.48, 1.32, 12.907], [2.459, 2.173, 5.262], [8.832, 9.543, 6.943], [1.465, 3.716, 13.844], [4.81, 8.176, 11.096], [2.439, 6.612, 11.817], [2.817, 9.348, 12.12], [9.32, 8.074, 6.547], [2.61, 7.685, 8.632], [4.846, 8.746, 6.303], [6.202, 2.205, 7.563], [6.778, 5.261, 6.764], [7.627, 4.622, 15.596], [9.443, 6.507, 6.918], [9.528, 1.351, 10.346], [4.927, 0.302, 10.969], [1.699, 2.822, 7.754], [9.465, 6.393, 8.55], [7.808, 2.2, 5.512], [1.911, 8.16, 11.482], [5.059, 7.635, 15.807], [3.26, 8.761, 6.08], [2.814, 4.204, 11.359], [5.09, 1.649, 5.247], [9.194, 1.832, 6.288], [2.745, 1.853, 9.924], [4.442, 9.51, 11.88], [9.324, 9.931, 8.442], [6.925, 6.722, 10.351], [3.969, 6.852, 8.946], [2.619, 8.9, 7.558], [6.53, 4.688, 8.264], [0.348, 8.089, 11.778], [6.263, 1.162, 10.666], [3.077, 2.262, 8.39], [6.088, 8.315, 7.209], [6.265, 6.781, 6.719], [3.675, 5.495, 11.937], [0.732, 2.866, 11.389], [3.602, 1.123, 5.732], [2.847, 1.843, 12.563], [8.343, 5.433, 6.419], [1.749, 6.509, 7.92], [8.434, 9.408, 12.231], [9.045, 5.326, 15.954], [5.746, 3.326, 8.641], [8.74, 0.858, 9.065], [5.348, 7.161, 9.939], [5.972, 8.356, 8.842], [3.092, 10.142, 5.23], [4.138, 3.494, 8.49], [8.511, 4.159, 18.801], [0.044, 8.05, 21.543], [0.092, 9.801, 23.498], [2.548, 7.558, 18.196], [1.458, 9.799, 22.023], [7.769, 1.054, 18.287], [6.861, 5.118, 14.222], [6.707, 2.792, 22.041], [0.736, 8.078, 19.365], [5.296, 1.047, 21.553], [5.965, 1.03, 19.319], [4.132, 0.388, 18.699], [9.299, 4.543, 23.133], [4.531, 5.075, 18.65], [8.151, 9.797, 23.563], [0.795, 10.324, 15.933], [0.071, 8.828, 14.878], [7.818, 4.542, 21.754], [6.37, 2.853, 19.93], [6.707, 6.293, 22.041], [2.894, 9.797, 23.557], [8.153, 6.297, 23.563], [1.458, 2.798, 22.02], [6.472, 5.001, 16.727], [7.862, 8.026, 19.475], [7.913, 7.915, 14.691], [7.852, 8.686, 17.606], [6.71, 9.794, 22.036], [2.897, 2.51, 17.801], [1.619, 9.846, 19.86], [5.337, 2.793, 23.513], [5.292, 4.542, 21.555], [1.457, 6.299, 22.022], [2.573, 8.05, 21.739], [0.644, 0.991, 17.878], [7.822, 8.044, 21.749], [9.297, 8.045, 23.133], [6.477, 4.557, 18.844], [6.857, 6.3, 19.801], [5.293, 8.038, 21.554], [8.152, 2.792, 23.566], [9.299, 1.046, 23.132], [5.338, 6.291, 23.514], [6.248, 8.981, 14.858], [0.042, 4.548, 21.541], [10.257, 4.682, 19.408], [5.704, 10.351, 16.265], [9.257, 0.363, 16.278], [0.094, 2.798, 23.498], [4.028, 1.478, 16.647], [1.38, 6.141, 19.9], [4.04, 4.546, 23.135], [5.337, 9.795, 23.504], [2.721, 5.545, 18.252], [0.876, 4.718, 17.761], [2.576, 1.047, 21.737], [8.95, 6.393, 11.939], [4.04, 8.046, 23.135], [9.553, 6.782, 18.894], [5.775, 2.17, 17.356], [2.079, 1.318, 19.2], [2.572, 4.551, 21.739], [0.093, 6.297, 23.499], [9.446, 10.526, 18.3], [0.046, 1.052, 21.541], [4.042, 1.045, 23.133], [9.425, 9.265, 19.791], [1.186, 2.939, 19.904], [7.824, 1.045, 21.746], [7.399, 1.259, 16.249], [2.895, 2.798, 23.55], [2.895, 6.3, 23.554], [8.936, 3.716, 11.783], [0.221, 8.912, 17.527], [9.264, 7.539, 16.447], [7.098, 1.289, 12.026], [0.194, 6.237, 14.033], [6.621, 9.681, 19.88], [4.944, 5.664, 10.948], [9.558, 7.943, 13.392], [0.859, 4.858, 15.569], [0.376, 5.21, 12.21], [4.809, 5.665, 15.36], [1.328, 1.271, 14.71], [2.834, 10.205, 16.434], [2.971, 5.494, 16.221], [5.179, 9.471, 13.3], [7.151, 5.141, 11.992], [8.829, 7.728, 10.177], [4.117, 8.866, 17.538], [7.846, 3.011, 15.53], [4.182, 5.424, 13.442]]}, "notes_on_the_results": {"known_limit": "Where our DFT code holds a lanthanide's 4f shell in the core, it uses pslibrary's PAW files with an added f projector. That projector was set by agreement with VASP, so a repeat in VASP isn't wholly independent. "}, "run_times": ["melt and quench of 2 cells with the learned potential PET-MAD, 64 runs (164 atoms): 1,965 to 4,419 s each on 4 vCPUs (AMD EPYC, Intel Xeon).", "r²SCAN relaxation in our DFT code, 128 runs (164 atoms): 109 to 863 s each on 16 vCPUs (AMD EPYC, Intel Xeon).", "HSE06 single point in our DFT code, 4 runs (164 atoms): 542 to 845 s each on 16 vCPUs (AMD EPYC, Intel Xeon)."]}